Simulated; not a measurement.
{"series": "Wet etching by peracetic acid, as an oxidant, with 3 further water molecules: Ge–H, with F or SiH₃ on the centre", "what_changes": "the number of SiH₃ groups on the centre", "about": "These values are gathered from the members' own records, and the series may have further members that aren't given here. A pair of members is compared in the methods that have both. The methods disagree on it if two put it in opposite orders, each by more than any stated margin, and it's otherwise too close to tell if one is within that margin. Signs are counted likewise. A percentage is null where the mean size is within the margin. Agreement between methods doesn't show that they're right.", "quantities": [{"quantity": "the free-energy barrier at 25 °C, in kJ/mol, as the largest rise from the separate reactants, their complex or an intermediate", "methods_and_checks": ["Each cluster is a free molecule, whose name gives the bond that breaks after a dash, or as atoms 1 and 2 of its SMILES, and one step's rate isn't a film's etch rate. The functionals' values are def2-TZVPD single points by PySCF 2.15.1, in SMD water unless another continuum is named, on B3LYP-D4's structures, which a learned potential proposed, and with B3LYP-D4's vibrations. Any CCSD(T) is Psi4 1.11's DLPNO, with MP2's correction to the basis limit and ωB97M-V's solvation. The separate reactants are the cluster alone, and the etchant with its waters, each at 1 mol/L but for water, which is pure. Every method's barrier is along the path whose top is the lowest found by ωB97M-V, though it may start from a minimum beside that path, and every method's highest free energy is on that same path, which needn't be the lowest by the other methods. These calculations missed their check against measurements. ωB97M-V's barriers are 13 kJ/mol (17%) off on average for molecules in water, and order 49 of 53 clearly different pairs rightly, but its differences are about as far off as the measured ones are large. Against films' etch rates it's 27 kJ/mol (30%) off for Si, Ge and their compounds, and 44 (54%) too low for metals' oxides. It orders only 24 of 35 clear pairs of films rightly, and wrongly makes nitride faster than silica in dilute HF, and Ge slower than Si in H₂O₂.", "In our oxidations by peroxides, ωB97M-V is on average 14 kJ/mol (about 12% of the barrier) above CCSD(T) at 100 highest saddles whose O–O is over 1.7 Å, by up to 49, but on average level with it at 292 shorter ones. So a barrier with a long O–O is probably too high, and its choice between two mechanisms with unlike O–O lengths is unreliable.", "The products' complex is the lowest oxidised form that was found, which may lie further steps beyond the last saddle."], "members": [{"member": "GeF₃–H", "note": "Oxidation in several steps.", "ωB97M-V": 108.2, "PBE0-D3(BJ)": 91.4, "r²SCAN-D4": 51.6, "LC-ωPBE-D3(BJ)": 130.0, "ωB97M-V in C-PCM": 110.4}, {"member": "Ge(SiH₃)F₂–H", "note": "Oxidation in several steps.", "ωB97M-V": 131.5, "LC-ωPBE-D3(BJ)": 151.8, "ωB97M-V in C-PCM": 137.3}, {"member": "Ge(SiH₃)₂F–H", "note": "Oxidation in several steps. Its record lists a doubt.", "ωB97M-V": 125.6, "PBE0-D3(BJ)": 99.8, "r²SCAN-D4": 60.9, "LC-ωPBE-D3(BJ)": 148.8, "ωB97M-V in C-PCM": 130.8}, {"member": "Ge(SiH₃)₃–H", "note": "Oxidation in one step. Its record lists a doubt.", "ωB97M-V": 127.0, "PBE0-D3(BJ)": 97.9, "r²SCAN-D4": 65.3, "LC-ωPBE-D3(BJ)": 145.0, "ωB97M-V in C-PCM": 138.6}]}, {"quantity": "the path's highest free energy above the separate reactants at 25 °C, in kJ/mol", "methods_and_checks": ["Each cluster is a free molecule, whose name gives the bond that breaks after a dash, or as atoms 1 and 2 of its SMILES, and one step's rate isn't a film's etch rate. The functionals' values are def2-TZVPD single points by PySCF 2.15.1, in SMD water unless another continuum is named, on B3LYP-D4's structures, which a learned potential proposed, and with B3LYP-D4's vibrations. Any CCSD(T) is Psi4 1.11's DLPNO, with MP2's correction to the basis limit and ωB97M-V's solvation. The separate reactants are the cluster alone, and the etchant with its waters, each at 1 mol/L but for water, which is pure. Every method's barrier is along the path whose top is the lowest found by ωB97M-V, though it may start from a minimum beside that path, and every method's highest free energy is on that same path, which needn't be the lowest by the other methods. These calculations missed their check against measurements. ωB97M-V's barriers are 13 kJ/mol (17%) off on average for molecules in water, and order 49 of 53 clearly different pairs rightly, but its differences are about as far off as the measured ones are large. Against films' etch rates it's 27 kJ/mol (30%) off for Si, Ge and their compounds, and 44 (54%) too low for metals' oxides. It orders only 24 of 35 clear pairs of films rightly, and wrongly makes nitride faster than silica in dilute HF, and Ge slower than Si in H₂O₂.", "In our oxidations by peroxides, ωB97M-V is on average 14 kJ/mol (about 12% of the barrier) above CCSD(T) at 100 highest saddles whose O–O is over 1.7 Å, by up to 49, but on average level with it at 292 shorter ones. So a barrier with a long O–O is probably too high, and its choice between two mechanisms with unlike O–O lengths is unreliable.", "The products' complex is the lowest oxidised form that was found, which may lie further steps beyond the last saddle."], "members": [{"member": "GeF₃–H", "ωB97M-V": 108.2, "PBE0-D3(BJ)": 91.4, "r²SCAN-D4": 47.9, "LC-ωPBE-D3(BJ)": 130.0, "ωB97M-V in C-PCM": 110.4}, {"member": "Ge(SiH₃)F₂–H", "ωB97M-V": 131.5, "LC-ωPBE-D3(BJ)": 151.8, "ωB97M-V in C-PCM": 137.3}, {"member": "Ge(SiH₃)₂F–H", "ωB97M-V": 125.6, "PBE0-D3(BJ)": 99.8, "r²SCAN-D4": 60.9, "LC-ωPBE-D3(BJ)": 148.8, "ωB97M-V in C-PCM": 130.8}, {"member": "Ge(SiH₃)₃–H", "ωB97M-V": 127.0, "PBE0-D3(BJ)": 97.9, "r²SCAN-D4": 65.3, "LC-ωPBE-D3(BJ)": 145.0, "ωB97M-V in C-PCM": 138.6}]}, {"quantity": "the free energy of the whole reaction with the neutral reagent, between separate molecules with no explicit water at 25 °C, in kJ/mol", "methods_and_checks": ["Each cluster is a free molecule, whose name gives the bond that breaks after a dash, or as atoms 1 and 2 of its SMILES, and one step's rate isn't a film's etch rate. The functionals' values are def2-TZVPD single points by PySCF 2.15.1, in SMD water unless another continuum is named, on B3LYP-D4's structures, which a learned potential proposed, and with B3LYP-D4's vibrations. Any CCSD(T) is Psi4 1.11's DLPNO, with MP2's correction to the basis limit and ωB97M-V's solvation. The separate reactants are the cluster alone, and the etchant with its waters, each at 1 mol/L but for water, which is pure.", "Against eight measured equilibria, ωB97M-V's net reactions are 28 kJ/mol (109%) too favourable for the four in which HF replaces a borate's OH, and 6 (47%) off on average for the rest."], "members": [{"member": "GeF₃–H", "ωB97M-V": -352.1, "PBE0-D3(BJ)": -347.3, "r²SCAN-D4": -344.0, "LC-ωPBE-D3(BJ)": -355.4, "CCSD(T)": -362.5, "ωB97M-V in C-PCM": -351.8}, {"member": "Ge(SiH₃)F₂–H", "ωB97M-V": -385.2, "PBE0-D3(BJ)": -378.0, "r²SCAN-D4": -374.9, "LC-ωPBE-D3(BJ)": -386.3, "CCSD(T)": -394.0, "ωB97M-V in C-PCM": -380.6}, {"member": "Ge(SiH₃)₂F–H", "ωB97M-V": -375.6, "PBE0-D3(BJ)": -367.9, "r²SCAN-D4": -363.9, "LC-ωPBE-D3(BJ)": -376.4, "CCSD(T)": -382.8, "ωB97M-V in C-PCM": -369.2}, {"member": "Ge(SiH₃)₃–H", "ωB97M-V": -343.7, "PBE0-D3(BJ)": -336.9, "r²SCAN-D4": -330.9, "LC-ωPBE-D3(BJ)": -344.6, "CCSD(T)": -349.4, "ωB97M-V in C-PCM": -335.7}], "agreement": {"margin": 4.0, "all methods": {"on_each_member's_sign": {"agree": 4, "disagree": 0}, "on_each_pair's_order": {"agree": 6, "disagree": 0}}, "PBE0-D3(BJ) against ωB97M-V": {"on_each_member's_sign": {"agree": 4, "disagree": 0}, "on_each_pair's_order": {"agree": 6, "disagree": 0}, "mean_difference": 6.63, "mean_absolute_difference_as_percent_of_the_mean_size": 1.8, "mean_absolute_difference_in_changes_between_members_as_percent_of_their_mean_size": 6.1}, "r²SCAN-D4 against ωB97M-V": {"on_each_member's_sign": {"agree": 4, "disagree": 0}, "on_each_pair's_order": {"agree": 6, "disagree": 0}, "mean_difference": 10.7, "mean_absolute_difference_as_percent_of_the_mean_size": 2.9, "mean_absolute_difference_in_changes_between_members_as_percent_of_their_mean_size": 10.5}, "LC-ωPBE-D3(BJ) against ωB97M-V": {"on_each_member's_sign": {"agree": 4, "disagree": 0}, "on_each_pair's_order": {"agree": 6, "disagree": 0}, "mean_difference": -1.52, "mean_absolute_difference_as_percent_of_the_mean_size": 0.4, "mean_absolute_difference_in_changes_between_members_as_percent_of_their_mean_size": 5.2}, "CCSD(T) against ωB97M-V": {"on_each_member's_sign": {"agree": 4, "disagree": 0}, "on_each_pair's_order": {"agree": 6, "disagree": 0}, "mean_difference": -8.02, "mean_absolute_difference_as_percent_of_the_mean_size": 2.2, "mean_absolute_difference_in_changes_between_members_as_percent_of_their_mean_size": 10.6}, "ωB97M-V in C-PCM against ωB97M-V": {"on_each_member's_sign": {"agree": 4, "disagree": 0}, "on_each_pair's_order": {"agree": 6, "disagree": 0}, "mean_difference": 4.83, "mean_absolute_difference_as_percent_of_the_mean_size": 1.3, "mean_absolute_difference_in_changes_between_members_as_percent_of_their_mean_size": 16.8}}}]}